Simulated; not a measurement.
{"material": "amorphous SiO₂/largely crystalline HfO₂ with an oxide layer of 75% Ce and 25% Tc", "family": "dipole layers between amorphous silica and largely crystalline hafnia", "design": {"dopant": "Ce", "codopant": "Tc", "share": 25}, "added_cations_1e14_per_cm2": {"Ce": 5.44, "Tc": 1.81}, "method": "Learned potentials made this structure. NEP89 quenched the two films, and PET-MAD relaxed them, and then, with every mass set to 25 u, melted the middle of the stack at 5000 K, held it at 3200 K for 4.5 ps, cooled it to 1400 K in 9 ps and then to 100 K, and relaxed it. r²SCAN at 500 eV (PAW, Γ point, dipole correction) then relaxed it for up to 12 steps, towards 0.12 eV/Å. Atoms tagged 0 stayed where the potentials put them, and those tagged 2 moved as one body. The undoped stacks' and crystalline oxides' values were calculated beforehand in the DFT code, with the same PAW files. A threshold shift is the vacuum step of a blank, which is the same stack with a layer of HfO₂, less this stack's. In trials with Tc alone, no chain of bonds joined the silica to the hafnia in 8 of 11 cells. The shift of such a cell is that of two separate faces with the oxide between them, and not of a bonded gate stack.", "check_against_measurements": "This method missed its check: for six elements, differences between mean shifts were 0.32 V off, where 0.25 was allowed and predicting no change gives 0.44. That supports a large change's direction, and not its size. The other quantities are unchecked. No measured shift was compared for Ce. No measured shift was compared for Tc.", "limits": "There is no silicon channel, gate metal or fixed charge, and the layer was put at the interface by hand. The potentials have no explicit long-range electrostatics. PET-MAD's energies favour large dipoles more than r²SCAN's do, so it probably exaggerates differences between layers. The slab's free faces can set its gap. The melt's height is fixed by an assumed volume for each oxide, which the added thickness mostly repeats.", "note": "This is one small glass. Its step scatters from glass to glass by 0.6 to 1.2 V, depending on the layer, so only the mean of many is a prediction. A state's shares are as the DFT code divides it among the atoms, and another division would give other shares.", "zero_of_the_shifts": "The blank only adds HfO₂ to HfO₂, which should shift nothing, yet its vacuum step lies 0.26 ± 0.05 V from that of the stack with no layer, for an unknown cause. So the zero of these shifts is unsure by about that much, and those from the blank were mostly more negative than the measured ones.", "threshold_shift_of_all_cells_V": {"mean": -0.52, "standard_error": 0.061, "cells": 114, "mean_from_the_stack_with_no_layer": -0.253}, "r2SCAN": {"vacuum_step_hafnia_less_silica_eV": -1.22, "slab_gap_eV": 0.895, "highest_filled_state_shares": {"O": 0.96, "Si": 0.0, "Hf": 0.04, "Tc": 0.0, "Ce": 0.0}, "lowest_empty_state_shares": {"O": 0.03, "Si": 0.0, "Hf": 0.0, "Tc": 0.0, "Ce": 0.97}, "threshold_shift_V": -0.145, "largest_force_left_eV_per_angstrom": 0.954, "dopants": {"Ce": {"effective_coordination_number": 5.25, "oxygen_bond_angstrom": 2.256, "share_of_its_oxygens_on_Si": 0.54, "share_of_its_oxygens_on_Hf": 0.42}, "Tc": {"effective_coordination_number": 4.01, "oxygen_bond_angstrom": 1.73, "share_of_its_oxygens_on_Si": 0.0, "share_of_its_oxygens_on_Hf": 0.75}}, "Si_O_Si_bridges": 40, "oxygens_on_one_Si": 16, "O_O_bonds": 0}, "structure_from_the_learned_potentials": {"cell_angstrom": [10.5, 10.5, 30.0], "elements": "O O O O O Si Si O Si Si Si Si O O O O O O Si O O O Si O Si Si O Si Si O O O O O O Si O O O O Si O O O O Si Si Si O O O Si Si Si O O O O O O O Si O O O Si O O Si Si O O Hf O O O Hf Hf O O O O Hf O O Hf O O Hf O Hf O O O Hf O O O O O Hf Hf O O O O O O O Hf O O O O O O O Hf Hf Hf Hf O O O O O Hf O O Hf Hf O O Hf Hf O O Hf Hf O Hf Hf O O O O Tc O O O O Ce O O Ce O O O Ce O O O Tc O Ce O Ce O O O Ce", "tags": "000111011101001011000011101100111010001100010100101011000010011110001111122112112121112111222211122221122222211211121122211122222212112112111221111111111111111111111111111", "positions_angstrom": [[0.65, 7.372, 8.632], [7.923, 1.244, 8.861], [8.606, 9.774, 5.848], [5.006, 0.025, 15.302], [4.311, 6.199, 10.733], [7.467, 7.054, 10.033], [7.054, 9.508, 6.291], [5.436, 4.008, 12.165], [8.155, 2.803, 9.212], [3.153, 9.325, 12.156], [3.577, 5.791, 7.223], [2.471, 5.552, 15.098], [9.646, 9.429, 8.156], [1.666, 3.479, 5.296], [8.972, 7.667, 10.124], [0.365, 2.667, 7.394], [0.173, 4.14, 12.262], [1.657, 5.93, 11.07], [6.63, 6.561, 7.026], [2.725, 1.775, 6.918], [2.504, 6.864, 6.624], [7.392, 6.573, 8.471], [4.107, 0.941, 16.303], [2.77, 9.681, 10.621], [5.486, 0.512, 11.544], [6.426, 0.661, 8.598], [3.375, 3.011, 13.337], [6.882, 4.2, 11.394], [10.016, 9.482, 6.588], [9.395, 3.806, 5.523], [9.411, 2.924, 10.245], [1.479, 5.711, 13.842], [3.161, 3.855, 10.731], [0.58, 0.2, 6.404], [2.066, 6.482, 16.375], [1.262, 1.297, 7.407], [8.175, 3.65, 7.836], [7.003, 2.709, 5.597], [6.828, 3.302, 10.044], [6.444, 8.04, 10.757], [0.353, 3.848, 6.247], [1.536, 0.612, 8.836], [5.041, 6.431, 7.315], [2.117, 10.064, 13.161], [3.737, 4.37, 6.477], [0.751, 5.652, 12.388], [5.783, 1.675, 5.906], [3.136, 2.977, 5.912], [6.576, 5.802, 13.736], [4.432, 2.27, 5.179], [6.191, 8.356, 14.064], [7.929, 3.869, 6.25], [2.997, 5.416, 10.278], [1.476, 0.129, 10.358], [6.676, 9.743, 7.864], [6.801, 7.912, 6.121], [5.627, 1.62, 7.541], [6.175, 0.134, 5.464], [6.644, 0.794, 12.625], [0.434, 5.36, 6.864], [0.163, 8.031, 6.171], [10.143, 8.454, 9.358], [0.258, 9.464, 10.529], [7.262, 5.71, 10.971], [9.819, 1.814, 12.83], [0.928, 6.899, 7.077], [2.892, 5.455, 8.654], [7.207, 5.324, 6.139], [4.027, 3.141, 11.869], [9.495, 3.075, 11.885], [3.144, 7.801, 12.612], [8.602, 9.224, 13.914], [1.447, 2.837, 16.938], [1.493, 0.025, 22.808], [10.238, 8.13, 24.818], [7.735, 2.683, 20.52], [6.799, 10.295, 14.354], [3.241, 1.442, 23.292], [1.808, 9.795, 19.844], [10.298, 4.144, 20.748], [6.742, 0.072, 24.763], [4.884, 2.353, 16.5], [10.239, 6.69, 23.295], [10.04, 0.273, 17.686], [8.082, 1.02, 15.581], [8.477, 7.546, 20.095], [4.989, 7.805, 23.004], [6.688, 8.335, 19.098], [0.097, 0.307, 19.558], [1.029, 4.64, 17.794], [4.99, 9.278, 24.393], [8.501, 5.277, 22.809], [3.24, 0.073, 24.764], [8.487, 7.803, 23.007], [10.446, 6.38, 17.086], [3.09, 1.69, 21.161], [2.552, 1.33, 15.937], [6.736, 8.131, 24.821], [4.99, 2.556, 23.001], [6.741, 5.321, 24.764], [4.99, 4.028, 24.392], [1.653, 3.016, 20.772], [8.059, 3.667, 12.346], [10.243, 5.322, 24.768], [3.24, 5.323, 24.766], [3.241, 8.133, 24.819], [8.501, 0.025, 22.809], [1.492, 5.275, 22.809], [10.242, 0.071, 24.766], [9.349, 9.942, 16.067], [4.043, 0.006, 17.663], [8.49, 2.554, 23.006], [4.278, 4.582, 17.496], [10.479, 1.653, 20.996], [3.113, 7.157, 21.108], [1.489, 7.803, 23.008], [2.695, 4.46, 19.938], [8.556, 3.067, 16.201], [3.238, 6.693, 23.293], [6.738, 6.692, 23.295], [1.49, 9.278, 24.394], [7.465, 9.054, 16.275], [2.469, 3.999, 15.617], [4.309, 7.092, 18.704], [4.995, 0.029, 22.808], [10.242, 2.881, 24.816], [8.49, 9.277, 24.394], [6.738, 2.882, 24.817], [1.493, 2.554, 23.004], [1.492, 4.027, 24.393], [3.49, 0.468, 19.589], [3.242, 2.881, 24.818], [4.594, 9.594, 20.321], [1.29, 7.955, 20.686], [6.739, 1.444, 23.293], [10.186, 6.872, 21.147], [7.083, 3.483, 14.996], [8.493, 4.027, 24.393], [5.043, 7.719, 20.522], [6.79, 7.002, 21.194], [2.718, 5.783, 18.489], [10.241, 1.44, 23.292], [4.991, 5.278, 22.807], [9.392, 2.979, 18.302], [4.405, 1.682, 11.376], [8.141, 5.228, 19.629], [5.392, 3.558, 18.419], [5.828, 0.253, 10.008], [4.847, 2.096, 19.171], [6.261, 6.603, 16.462], [1.406, 1.34, 11.395], [0.084, 8.79, 13.311], [10.041, 7.896, 15.724], [0.232, 10.457, 14.712], [1.323, 1.668, 13.597], [9.142, 5.117, 16.169], [10.464, 2.61, 15.703], [9.696, 9.193, 20.224], [7.749, 6.954, 14.988], [1.703, 1.909, 18.895], [5.615, 4.562, 19.743], [3.978, 5.838, 14.564], [8.885, 3.715, 19.84], [4.727, 9.74, 12.242], [5.63, 8.397, 17.291], [9.137, 7.154, 18.293], [5.155, 4.06, 14.836], [10.137, 6.82, 12.578], [6.983, 3.432, 17.734], [1.297, 7.122, 18.873], [5.266, 7.14, 12.41]]}, "structure_after_r2SCAN": {"cell_angstrom": [10.5, 10.5, 30.0], "elements": "O O O O O Si Si O Si Si Si Si O O O O O O Si O O O Si O Si Si O Si Si O O O O O O Si O O O O Si O O O O Si Si Si O O O Si Si Si O O O O O O O Si O O O Si O O Si Si O O Hf O O O Hf Hf O O O O Hf O O Hf O O Hf O Hf O O O Hf O O O O O Hf Hf O O O O O O O Hf O O O O O O O Hf Hf Hf Hf O O O O O Hf O O Hf Hf O O Hf Hf O O Hf Hf O Hf Hf O O O O Tc O O O O Ce O O Ce O O O Ce O O O Tc O Ce O Ce O O O Ce", "tags": "000111011101001011000011101100111010001100010100101011000010011110001111122112112121112111222211122221122222211211121122211122222212112112111221111111111111111111111111111", "positions_angstrom": [[0.65, 7.372, 8.632], [7.923, 1.244, 8.861], [8.606, 9.774, 5.848], [5.661, 0.397, 14.924], [4.186, 6.312, 10.846], [7.536, 7.036, 10.005], [7.054, 9.508, 6.291], [5.411, 4.143, 12.278], [8.112, 2.813, 9.215], [3.254, 9.433, 12.132], [3.577, 5.791, 7.223], [2.836, 5.686, 14.792], [9.646, 9.429, 8.156], [1.666, 3.479, 5.296], [9.034, 7.606, 10.132], [0.365, 2.667, 7.394], [-0.005, 4.174, 12.294], [1.59, 5.725, 10.952], [6.63, 6.561, 7.026], [2.725, 1.775, 6.918], [2.504, 6.864, 6.624], [7.392, 6.573, 8.471], [4.856, 1.082, 16.142], [2.826, 9.803, 10.633], [5.626, 0.469, 11.531], [6.426, 0.661, 8.598], [2.965, 3.133, 13.081], [6.812, 4.203, 11.386], [10.016, 9.482, 6.588], [9.395, 3.806, 5.523], [9.348, 2.931, 10.265], [1.768, 5.571, 13.592], [3.454, 3.817, 10.585], [0.58, 0.2, 6.404], [2.184, 6.876, 15.731], [1.262, 1.297, 7.407], [8.175, 3.65, 7.836], [7.003, 2.709, 5.597], [6.759, 3.328, 10.019], [6.487, 8.058, 10.647], [0.353, 3.848, 6.247], [1.536, 0.612, 8.836], [5.041, 6.431, 7.315], [2.425, 10.299, 13.196], [3.737, 4.37, 6.477], [0.754, 5.603, 12.322], [5.783, 1.675, 5.906], [3.136, 2.977, 5.912], [6.909, 5.909, 13.609], [4.432, 2.27, 5.179], [6.71, 8.464, 13.822], [7.929, 3.869, 6.25], [3.025, 5.365, 10.256], [1.444, 0.117, 10.336], [6.676, 9.743, 7.864], [6.801, 7.912, 6.121], [5.627, 1.62, 7.541], [6.175, 0.134, 5.464], [7.029, 0.563, 12.288], [0.434, 5.36, 6.864], [0.163, 8.031, 6.171], [10.165, 8.456, 9.36], [0.3, 9.45, 10.489], [7.252, 5.711, 10.967], [9.789, 1.826, 12.893], [0.928, 6.899, 7.077], [2.892, 5.455, 8.654], [7.207, 5.324, 6.139], [4.057, 3.18, 11.912], [9.396, 3.044, 11.908], [2.93, 7.968, 12.69], [9.167, 9.201, 14.05], [2.237, 2.954, 16.859], [2.061, -0.484, 22.691], [10.806, 7.621, 24.701], [8.361, 2.442, 20.396], [7.425, 10.389, 14.104], [3.809, 0.932, 23.174], [2.42, 9.597, 19.6], [10.933, 3.866, 20.674], [7.31, -0.438, 24.646], [5.605, 2.493, 16.503], [10.807, 6.181, 23.177], [10.117, 0.222, 17.886], [8.603, 1.1, 15.477], [9.081, 7.347, 20.2], [5.557, 7.295, 22.887], [7.375, 8.254, 19.267], [0.692, 0.112, 19.485], [1.938, 4.732, 17.849], [5.558, 8.768, 24.276], [9.069, 4.767, 22.691], [3.808, -0.437, 24.647], [9.055, 7.293, 22.889], [11.119, 6.347, 17.185], [3.663, 1.294, 21.063], [3.286, 1.494, 15.926], [7.304, 7.621, 24.704], [5.558, 2.046, 22.884], [7.309, 4.811, 24.646], [5.558, 3.518, 24.274], [2.222, 2.674, 20.812], [7.923, 3.554, 12.341], [10.811, 4.812, 24.651], [3.808, 4.813, 24.649], [3.809, 7.623, 24.702], [9.069, -0.485, 22.691], [2.06, 4.765, 22.692], [10.81, -0.439, 24.649], [9.652, 9.981, 16.16], [4.802, -0.014, 17.384], [9.058, 2.044, 22.889], [4.702, 4.438, 17.722], [11.026, 1.306, 21.004], [3.7, 6.892, 20.928], [2.057, 7.294, 22.89], [3.347, 4.124, 20.233], [9.206, 3.168, 16.219], [3.806, 6.183, 23.176], [7.306, 6.182, 23.177], [2.058, 8.768, 24.276], [7.766, 9.045, 16.256], [3.156, 4.26, 15.568], [5.11, 6.812, 18.815], [5.563, -0.481, 22.691], [10.81, 2.371, 24.698], [9.058, 8.767, 24.276], [7.306, 2.372, 24.7], [2.061, 2.044, 22.887], [2.06, 3.517, 24.276], [4.044, 0.306, 19.323], [3.81, 2.372, 24.7], [5.212, 9.44, 19.933], [1.794, 7.858, 20.666], [7.307, 0.934, 23.175], [10.84, 6.578, 21.068], [7.737, 3.842, 15.095], [9.061, 3.517, 24.276], [5.695, 7.644, 20.606], [7.337, 6.7, 21.139], [3.46, 5.603, 19.031], [10.809, 0.93, 23.174], [5.559, 4.768, 22.69], [10.073, 3.052, 18.226], [4.676, 1.718, 11.819], [8.691, 5.084, 19.731], [5.994, 3.398, 18.439], [5.64, 0.378, 9.946], [5.57, 1.859, 19.111], [6.663, 6.519, 16.181], [1.356, 1.362, 11.354], [1.012, 8.434, 14.032], [10.31, 7.915, 15.926], [0.815, 10.282, 15.066], [1.404, 1.745, 13.481], [9.879, 5.077, 16.249], [11.151, 2.661, 15.744], [10.472, 8.963, 20.317], [8.25, 7.174, 14.736], [2.244, 1.796, 18.826], [6.187, 4.375, 19.79], [4.331, 6.066, 14.229], [9.465, 3.57, 19.807], [4.859, 9.651, 12.168], [6.224, 8.277, 17.463], [9.721, 7.045, 18.42], [5.887, 4.613, 15.12], [10.304, 6.873, 12.803], [7.62, 3.459, 17.786], [1.998, 7.001, 18.869], [5.453, 7.175, 12.358]]}, "run_times": ["melt and quench of 2 cells with the learned potential PET-MAD, 64 runs (171 atoms): 2,659 to 7,281 s each on 4 vCPUs (AMD EPYC, Intel Xeon).", "r²SCAN relaxation, 127 runs (171 atoms): 703 to 15,956 s each on 16 vCPUs (AMD EPYC, Intel Xeon).", "HSE06 single point, 4 runs (171 atoms): 905 to 3,491 s each on 16 vCPUs (AMD EPYC, Intel Xeon).", "r²SCAN relaxation, with no result as it passed its time limit: 21,604 s on 16 vCPUs (AMD EPYC)."]}